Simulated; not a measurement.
{"formula": "V2Fe3Si", "space_group": "P6_3/mmc", "property": "electric field gradients and quadrupole couplings", "method": {"name": "r²SCAN", "program": "dft", "known_error": "In our tests on 74 crystals, none a known magnet or with a U, 83 quadrupole couplings lay typically 10% from the measured ones, but small ones can be far off, and in four salts with nearly degenerate d orbitals Fe's Mössbauer splittings were mostly 1.6 to 3 times too large."}, "notes": ["The gradients are for atoms at rest. Vzz is the tensor's principal value of largest size. A coupling is the size of eQVzz/h, for the isotope's tabulated quadrupole moment Q (Stone, IAEA, INDC(NDS)-0833, 2021).", "The gradients are those of the magnetic state, whose order, uneven filling of the orbitals or slight distortion can give a site a gradient or an asymmetry that the structure's symmetry forbids. Where it makes a site's atoms differ, the largest is given. An NQR line leaves out the hyperfine field of that order, which would split it.", "The remaining notes are on the crystal's structure and ground state.", "r²SCAN puts the magnetic metals Cr, Fe and Co too low in energy beside many of their compounds, so one that has been made can seem unstable, most of all where that element is among its competing phases.", "r²SCAN can give a metal moments that are too large, or that the real one lacks, and can choose the wrong order."], "caution": "Some of these results are doubtful; see the notes after them.", "structure": {"cell": {"a": 4.674, "c": 7.664}, "sites": [["V", "4f", "1/3", "2/3", 0.0624], ["Fe", "6h", 0.8284, 0.6568, 0.25], ["Si", "2a", 0, 0, 0]], "relaxed_in": "r²SCAN", "starting_structure": "a calculated one from the Alexandria database"}, "values": {"sites": {"V": {"Vzz_1e21_V_per_m2": -0.98, "asymmetry": 0.0, "Vzz_axis": "along c (towards a neighbouring V)", "isotope": "51V", "quadrupole_coupling_size_MHz": 1.23, "highest_NQR_line_MHz": 0.264}, "Fe": {"Vzz_1e21_V_per_m2": -5.11, "asymmetry": 0.14}, "Si": {"Vzz_1e21_V_per_m2": -3.55, "asymmetry": 0.0}}}, "ground_state": {"method": "r²SCAN", "program": "dft", "energy_above_hull_meV_per_atom": 86, "magnetic_order": "antiferromagnetic", "kind_of_order_is_decided_in_this_method": false}, "notes_on_the_results": {"notes": ["By Löwdin's projections, V's d orbitals hold 3.94 electrons, and dxy + dx²−y² − (dxz + dyz)/2 − dz² is +0.02, with z along the axis of Vzz. These counts move charge from anions to cations, so they compare only between sites with like neighbours, and to about 0.03 electron. A positive imbalance makes Vzz more positive, but uneven p orbitals, which aren't counted, often outweigh it.", "At Fe and Si, a coarser mesh of k-points may change the gradient by up to a quarter, or by 0.04 × 10²¹ V/m² where it is small.", "The remaining notes are on the crystal's structure and ground state.", "The magnetic order is undecided, since the lowest states are too close to rank with confidence."]}, "run_times": {"this_property": ["r²SCAN single point with electric field gradients, 2 runs (12 atoms, spin-polarised): 38 s (847 k-points) and 83 s (1,764 k-points) on 16 vCPUs (AMD EPYC).", "r²SCAN single point (12 atoms, 847 k-points, spin-polarised): 49 s on 16 vCPUs (AMD EPYC).", "Together these used 45 vCPU-minutes."]}}